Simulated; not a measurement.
{"formula": "Ba3La4O9", "space_group": "R3", "property": "elastic stiffness", "method": {"name": "r²SCAN, from the stresses under strains of about 1% with the atoms relaxed, at 0 K", "program": "dft", "known_error": "In our tests of r²SCAN on semiconductors and insulators without moments, the bulk modulus was typically 6% from the measured one (167 crystals), and the shear modulus 4%, mostly too high (57)."}, "notes": ["The constants are the independent ones, in Voigt's notation, with x along a and y in the plane of a and b.", "The first three moduli are a polycrystal's, as Hill's means of Reuss's and Voigt's bounds, and they give the sound speeds and the Debye temperature. The hydrostatic bulk modulus is a single crystal's, in the limit of zero pressure. The minimum conductivity is Cahill's estimate of what vibrations alone would carry in the same solid fully disordered, at high temperature, and isn't the crystal's.", "An elastically stable crystal can still have unstable vibrations.", "The remaining notes are on the crystal's structure and ground state.", "The gap in r²SCAN is typically 20 to 30% too narrow, by our tests."], "structure": {"cell": {"a": 6.364, "c": 27.08}, "sites": [["Ba", "3a", 0, 0, 0], ["Ba", "3a", 0, 0, 0.1722], ["Ba", "3a", 0, 0, 0.5729], ["La", "3a", 0, 0, 0.305], ["La", "3a", 0, 0, 0.4324], ["La", "3a", 0, 0, 0.7401], ["La", "3a", 0, 0, 0.8691], ["O", "9b", 0.0183, 0.6154, 0.0333], ["O", "9b", 0.0732, 0.3376, 0.92], ["O", "9b", 0.0776, 0.7357, 0.4791]], "relaxed_in": "r²SCAN", "starting_structure": "a calculated one from the Alexandria database"}, "values": {"bulk_modulus_GPa": 93.7, "shear_modulus_GPa": 31.2, "young_modulus_GPa": 84.2, "poisson_ratio": 0.35, "elastically_stable": true, "elastic_constants_GPa": {"C11": 147, "C12": 81.6, "C13": 58.4, "C33": 154, "C44": 23.4, "C14": 1.5, "C15": 1.3}, "density_g_per_cm3": 5.83, "hydrostatic_bulk_modulus_GPa": 93.6, "bulk_modulus_bounds_GPa": [93.6, 93.8], "shear_modulus_bounds_GPa": [29.8, 32.5], "universal_anisotropy_index": 0.44, "bulk_over_shear_modulus": 3.01, "young_moduli_along_x_y_z_GPa": [95.9, 95.9, 124], "linear_compressibilities_along_x_y_z_per_TPa": [3.37, 3.37, 3.94], "longitudinal_sound_speed_km_per_s": 4.82, "transverse_sound_speed_km_per_s": 2.31, "mean_sound_speed_km_per_s": 2.6, "debye_temperature_K": 286, "minimum_lattice_thermal_conductivity_W_per_m_K": 0.72}, "ground_state": {"method": "r²SCAN", "program": "dft", "energy_above_hull_meV_per_atom": 55, "magnetic_order": "none"}, "run_times": {"this_property": ["r²SCAN relaxation in a fixed cell for the elastic constants, 5 runs (16 atoms, 81 k-points): from 23 s (4 steps) to 60 s (5 steps) on 16 vCPUs (AMD EPYC), summing to 3.5 min."]}}